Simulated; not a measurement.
{"formula": "AlSiSe", "space_group": "R-3m", "property": "band gap", "method": {"name": "HSE06, without phonons or spin–orbit coupling, but for the values that name the coupling", "program": "dft", "known_error": "In our tests on 150 semiconductors to which it gave 1 to 4 eV, HSE06 missed the measured gap by 0.3 eV on average, and was up to about 1 eV too narrow in ionic ones."}, "notes": ["Coordinates of k are in the reciprocal axes of the conventional cell."], "values": {"band_gap_eV": 1.76, "gap_type": "indirect", "valence_top_at": "zone-boundary point k = (0, 0, 1.5)", "conduction_bottom_at": "zone-boundary point k = (0, 0.5, 1)", "least_direct_gap_eV": 2.35, "least_direct_gap_at": "zone-boundary point k = (0, 0, 1.5)", "band_gap_with_spin_orbit_eV": 1.75}, "structure": {"cell": {"a": 3.802, "c": 33.659}, "sites": [["Al", "6c", 0, 0, 0.2508], ["Si", "6c", 0, 0, 0.1787], ["Se", "6c", 0, 0, 0.3831]], "relaxed_in": "r²SCAN+rVV10", "starting_structure": "a calculated one, made by putting other elements into a structure from the Materials Project or the Crystallography Open Database and relaxing it with the learned potential PET-OMat"}, "ground_state": {"method": "r²SCAN+rVV10", "program": "dft", "energy_above_hull_meV_per_atom": 0, "band_gap_eV": 1.39, "magnetic_order": "none"}, "notes_on_the_results": {"notes": ["The gap with spin–orbit coupling is HSE06's, less the 0.01 eV that the coupling takes from the gap in r²SCAN on this structure."]}, "run_times": {"this_property": ["HSE06 single point with band energies (6 atoms, 98 k-points, bands at 2 k-points): 12 s on 16 vCPUs (AMD EPYC).", "r²SCAN single point, 2 runs (6 atoms): 5 s (100 k-points) and 7 s (338 k-points) on 4 vCPUs (Intel Xeon).", "r²SCAN single point with band energies, 3 runs (6 atoms, 100 k-points): from 5 s (bands at 11 k-points) to 7 s (bands at 60 k-points) on 4 vCPUs (AMD EPYC), summing to 18 s.", "r²SCAN+SOC single point with band energies (6 atoms, 100 k-points, with a search for the band edges over many further k-points): 8 s on 16 vCPUs (AMD EPYC).", "Together these used 7.3 vCPU-minutes.", "Of these, the runs added for a study of the band edges with spin–orbit coupling (methods run: r²SCAN, r²SCAN+SOC) used 4.1 vCPU-minutes.", "A calculation may also rest on runs that weren't added for it."]}}